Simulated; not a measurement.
{"formula": "Na2LiScF6", "space_group": "P2_1/c", "property": "band gap", "method": {"name": "HSE06, without phonons or spin–orbit coupling, but for the values that name the coupling", "program": "dft"}, "notes": ["Coordinates of k are in the reciprocal axes of the conventional cell."], "structure": {"cell": {"a": 5.37, "b": 5.576, "c": 9.366, "beta": 123.9}, "sites": [["Na", "4e", 0.2262, 0.0591, 0.7468], ["Li", "2a", 0, 0, 0], ["Sc", "2d", 0.5, 0, 0.5], ["F", "4e", 0.145, 0.1998, 0.4457], ["F", "4e", 0.2441, 0.7046, 0.4398], ["F", "4e", 0.3635, 0.0411, 0.253]], "relaxed_in": "r²SCAN", "starting_structure": "a calculated one from the Alexandria database"}, "values": {"band_gap_eV": 9.71, "gap_type": "direct", "valence_top_at": "Γ", "conduction_bottom_at": "Γ", "least_direct_gap_eV": 9.71, "band_gap_with_spin_orbit_eV": 9.7}, "ground_state": {"method": "r²SCAN", "program": "dft", "energy_above_hull_meV_per_atom": 12, "band_gap_eV": 7.89, "magnetic_order": "none"}, "notes_on_the_results": {"notes": ["The valence bands are as high at a point near k = (0, 0.17, 0), to within 0.01 eV.", "The gap with spin–orbit coupling is HSE06's, less the 0.01 eV that the coupling takes from the gap in r²SCAN on this structure."], "on_the_method": {"known_error": "In our tests on 19 halides to which it gave over 6 eV, HSE06 was 2 eV narrower than the measured gap on average."}}, "run_times": {"this_property": ["HSE06 single point with band energies (20 atoms, 24 k-points, bands at 8 k-points): 24 s on 16 vCPUs (Intel Xeon).", "r²SCAN+SOC single point with band energies (20 atoms, 36 k-points, with a search for the band edges over many further k-points): 14 s on 16 vCPUs (Intel Xeon).", "Together these used 10 vCPU-minutes.", "Of these, the runs added for a study of the band edges with spin–orbit coupling (methods run: r²SCAN+SOC) used 3.7 vCPU-minutes.", "A calculation may also rest on runs that weren't added for it."]}}